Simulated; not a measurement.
{"formula": "HgZnSe2", "space_group": "Pmn2_1", "property": "second-order optical susceptibility", "method": {"name": "r²SCAN perturbation theory to third order, for the electrons at low frequency with the ions held, on the structure from r²SCAN+rVV10", "program": "The DFT code, with our own scripts for the figures over directions", "known_error": "The error of these figures isn't known, since our tests against measurement counted no such run."}, "notes": ["The response has local fields but no excitons, and keeps r²SCAN's own gap, which is about 0.4 eV on its k-mesh, though a mesh can miss the band edges.", "The values leave out spin–orbit coupling."], "caution": "Some of these results are doubtful; see the notes after them.", "values": {"powder_d_pm_per_V": null, "largest_d_with_pump_and_harmonic_polarised_alike_pm_per_V": null}, "structure": {"cell": {"a": 4.126, "b": 7.275, "c": 6.785}, "sites": [["Hg", "2a", 0, 0.0999, 0], ["Zn", "2a", 0, 0.4208, 0.4967], ["Se", "2a", 0, 0.1036, 0.6089], ["Se", "2a", 0, 0.4406, 0.134]], "relaxed_in": "r²SCAN+rVV10", "starting_structure": "a calculated one from the Alexandria database"}, "ground_state": {"method": "r²SCAN+rVV10", "program": "dft", "energy_above_hull_meV_per_atom": 33, "magnetic_order": "none"}, "notes_on_the_results": {"notes": ["This run failed a check, so its figures are only in these notes, as calculated, and aren't given as values. In r²SCAN+rVV10 the least direct gap is only 0.33 eV, under our limit of 0.7 eV, below which a response of third order depends strongly on the gap, and may not be converged.", "d = χ⁽²⁾/2 in pm/V, with x, y and z along a, b and c: d₃₃ = −94.5, d₃₂ = +20.8, d₃₁ = +0.35, and symmetry gives the rest.", "Kurtz and Perry's root mean square over orientations, as for a powder, is 39.4 pm/V. With the pump and its harmonic polarised alike, d reaches 94.5 pm/V, along c.", "The electrons' refractive index at low frequency is 3.025 for light polarised along a, 2.971 along b and 2.860 along c. Miller's ratio, the powder's d over the cube of the mean susceptibility of 7.72, is 0.086 pm/V. The run bounds its own numerical error at 0.70 pm/V in an entry of d.", "The remaining notes are on the crystal's structure and ground state.", "Another structure of this formula, one from Alexandria in space group I-42d, lies 17 meV per atom below the crystal.", "In r²SCAN+rVV10, a gap as narrow as this crystal's is often half the real one, or less."]}, "run_times": {"this_property": ["r²SCAN DFPT Raman tensors and χ⁽²⁾ with their ground state (8 atoms, 96 k-points, 576-point k-mesh for the density and further k-points of its own for the field's response): 15 min on 16 vCPUs (Intel Xeon)."]}}